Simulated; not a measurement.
{"formula": "Rb3PuCl7", "space_group": "Cm", "property": "magnetic ground state among collinear orders", "method": {"name": "r²SCAN+rVV10", "program": "dft", "known_error": "On compounds of Ce, Yb and the actinides in our tests, it told rightly whether a magnet has a net moment or is an antiferromagnet in 29 of 41, and gave moments to 30 of 43 that have no magnetic order."}, "notes": ["The moments are spins alone, and a site's is that within a sphere whose radius is about 0.4 of its atom's shortest bond.", "The values with spin–orbit coupling rest on a further run, with no atom moved and the spins started along c. All the others leave it out. A small change in an actinide's spin doesn't show that the coupling matters little.", "A partly filled 5f shell has several states in r²SCAN, and a calculation can end in one that is up to 0.1 eV per atom above the lowest, with another gap and another ranking of the magnetic orders.", "The moments on plutonium are the spins alone, without the orbital moment, which opposes the spin and is usually as large or larger. The real moments on plutonium, and their order, may be quite different, or they may vanish.", "r²SCAN puts the filled 5f levels of plutonium too high and the empty ones too low, so the real gap may be much wider than r²SCAN's, as it was by 1.5 to 2 eV in our tests of three dioxides."], "caution": "Some of these results are doubtful; see the notes after them.", "values": {"magnetic_order": "ferromagnetic", "kind_of_order_is_decided_in_this_method": false, "net_moment_μB_per_formula_unit": 4.0, "magnetisation_T": 0.13, "site_moments_μB": {"Pu": 3.87}, "with_spin_orbit": {"sizes_of_spin_moments_μB": {"Pu": 3.68}, "net_spin_moment_μB_per_formula_unit": 3.85}, "without_it_on_the_same_k_points": {"sizes_of_spin_moments_μB": {"Pu": 3.87}, "net_spin_moment_μB_per_formula_unit": 4.0}, "list_of_orders": [{"order": "spins opposed in none of the Pu–Pu pairs at 7.38 Å and all at 8.33 Å", "energy_meV_per_magnetic_atom": -2.1}, {"order": "spins opposed in all of the Pu–Pu pairs at 7.38 Å and all at 8.33 Å", "energy_meV_per_magnetic_atom": -1.7}, {"order": "spins opposed in half of the Pu–Pu pairs at 7.38 Å and half at 8.33 Å", "energy_meV_per_magnetic_atom": -1.4}, {"order": "spins opposed in all of the Pu–Pu pairs at 7.38 Å and none at 8.33 Å", "energy_meV_per_magnetic_atom": -0.2}, {"order": "parallel spins", "energy_meV_per_magnetic_atom": 0}]}, "structure": {"cell": {"a": 10.941, "b": 9.919, "c": 8.461, "beta": 127.79}, "sites": [["Rb", "2a", 0, 0, 0], ["Rb", "4b", 0.0129, 0.2781, 0.5934], ["Pu", "2a", 0.5575, 0, 0.1433], ["Cl", "2a", 0.3708, 0, 0.2424], ["Cl", "2a", 0.7035, 0, 0.9851], ["Cl", "2a", 0.8474, 0, 0.5163], ["Cl", "4b", 0.1198, 0.2503, 0.3086], ["Cl", "4b", 0.3732, 0.1719, 0.8409]], "relaxed_in": "r²SCAN+rVV10", "starting_structure": "a calculated one from the Alexandria database"}, "ground_state": {"method": "r²SCAN+rVV10", "program": "dft", "energy_above_hull_meV_per_atom": 58}, "notes_on_the_results": {"notes": ["By their coarse meshes of k-points, the list's energies can be several meV off.", "The magnetic order is undecided, since the lowest states are too close to rank with confidence. One of them has opposed spins and no net moment, and the values are for another.", "This is the lowest state found from five collinear starts. The list's distances and energies, per Pu, are from rougher runs with fewer k-points, on the structure relaxed from parallel spins. The differences below zero are too small for those runs to tell, and the lowest had no final run."]}}